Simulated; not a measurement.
{"formula": "Ba6Pt3Sb", "space_group": "P2_1/m", "property": "band gap", "method": {"name": "HSE06, without phonons or spin–orbit coupling, but for the values that name the coupling", "program": "dft", "known_error": "In our tests HSE06 closed several narrow gaps, of up to 0.3 eV, and an optical one of 0.75 eV. A zero can also be false where the real crystal has a lower symmetry."}, "structure": {"cell": {"a": 12.887, "b": 4.735, "c": 13.299, "beta": 108.13}, "sites": [["Ba", "2e", 0.032, 0.25, 0.3935], ["Ba", "2e", 0.1034, 0.25, 0.9404], ["Ba", "2e", 0.3723, 0.25, 0.5382], ["Ba", "2e", 0.5785, 0.25, 0.9095], ["Ba", "2e", 0.7076, 0.25, 0.2421], ["Ba", "2e", 0.7777, 0.25, 0.7363], ["Pt", "2e", 0.0513, 0.25, 0.164], ["Pt", "2e", 0.3413, 0.25, 0.9153], ["Pt", "2e", 0.8157, 0.25, 0.5022], ["Sb", "2e", 0.4485, 0.25, 0.3008]], "relaxed_in": "r²SCAN", "starting_structure": "a calculated one from the Alexandria database"}, "values": {"band_gap_eV": 0.0, "band_gap_with_spin_orbit_eV": 0.0}, "ground_state": {"method": "r²SCAN", "program": "dft", "energy_above_hull_meV_per_atom": 36, "band_gap_eV": 0.0, "band_gap_with_spin_orbit_eV": 0.0, "magnetic_order": "none"}, "notes_on_the_results": {"notes": ["When HSE06 is made self-consistent with spin–orbit coupling, there is still no gap."]}, "run_times": {"this_property": ["HSE06 single point with band energies (20 atoms, 18 k-points, bands at 15 k-points): 2.0 min on 32 vCPUs (Intel Xeon).", "r²SCAN+SOC single point with band energies (20 atoms, 48 k-points, with a search for the band edges over many further k-points): 98 s on 16 vCPUs (Intel Xeon).", "HSE06+SOC single point with band energies (20 atoms, 18 k-points, bands at 4 k-points): 30 min on 8 vCPUs (Intel Xeon).", "Together these used 5.6 vCPU-hours."]}}